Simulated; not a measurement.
{"formula": "LiAgUBr6", "space_group": "Pnn2", "property": "refractive index and optical absorption", "method": {"name": "r²SCAN+U by independent particles, moved to HSE06's gap, without excitons, local fields, phonons or spin–orbit coupling", "program": "dft", "known_error": "We have no test on magnets, and in our tests on 54 other crystals with direct gaps over 1.2 eV, it missed the refractive index measured below the gap by 3% on average."}, "notes": ["In a magnet one shift for all transitions is crude, and those within an ion's own shell, which colour many such crystals, are missing. With uranium, spin–orbit coupling could lower the edge by anything from almost nothing to about 1.2 eV, and no value from this spectrum is corrected for that. If p, d or f levels of uranium form a band edge, spin–orbit coupling mixes them, which can brighten a weak or forbidden transition, though not one that parity forbids. r²SCAN+U misplaces the f levels of uranium, so the transitions from or to them are unreliable.", "Spin–orbit coupling, which is left out, splits a partly filled f shell, and may change the gap and this spectrum markedly.", "The onsets share the error of HSE06's gap. We have no test on such magnets, and in our tests on four magnetic dioxides of actinides HSE06 missed the measured gap by 0.3 eV on average.", "The remaining notes are on the crystal's structure and ground state.", "The ground state's moments on uranium are the spins alone, without the orbital moments that spin–orbit coupling brings. The real moments on uranium, and their order, may be quite different, or they may vanish.", "An order of f orbitals can distort a crystal far more here than it really does.", "In our tests on UO₂, CeO₂ and CeF₃, the gap in r²SCAN+U was about 1 to 3 eV too narrow (against the measured gaps in Chen and Kaltsoyannis, J. Phys. Chem. C 126, 11426, 2022; Lukens et al., Chemical Science, 2023; and Itoh et al., Journal of Luminescence, 2009).", "r²SCAN+U can choose the wrong magnetic order, or give one to a crystal that really has none."], "caution": "The crystal's structure or ground state is in some doubt; see the notes after the results.", "structure": {"cell": {"a": 6.518, "b": 6.83, "c": 12.127}, "sites": [["Li", "2a", 0, 0, 0], ["Ag", "2a", 0, 0, 0.3357], ["U", "2a", 0, 0, 0.6648], ["Br", "4c", 0.2359, 0.1574, 0.8345], ["Br", "4c", 0.2396, 0.1699, 0.1622], ["Br", "4c", 0.2486, 0.1681, 0.5033]], "relaxed_in": "r²SCAN+U (U = 1 eV on uranium)", "starting_structure": "a calculated one from the Alexandria database"}, "values": {"refractive_index_at_long_wavelengths": 1.96, "electronic_permittivity": 3.85, "refractive_index_at_589_nm": 2.04, "refractive_index_at_589_nm_by_polarisation": {"along a": 2.03, "along b": 2.03, "along c": 2.05}, "birefringence_at_long_wavelengths": 0.022, "birefringence_at_589_nm": 0.028, "abbe_number": null, "onset_of_direct_absorption_at_1_per_μm_eV": 2.74, "onset_above_band_gap_eV": 0.09, "onset_of_direct_absorption_at_10_per_μm_eV": 4.0, "direct_absorption_at_589_nm_per_μm": 0, "efficiency_of_an_ideal_solar_cell_0.5_μm_thick_by_direct_absorption_percent": 7.6}, "ground_state": {"method": "r²SCAN+U", "program": "dft", "energy_above_hull_meV_per_atom": 12, "magnetic_order": "ferromagnetic", "kind_of_order_is_decided_in_this_method": false}, "notes_on_the_results": {"notes": ["Every transition is moved up by 1.20 eV, which makes the least direct gap 2.71 eV, as in HSE06. The band gap in HSE06 is 2.65 eV, and without phonons nothing is absorbed between the two.", "The transition across r²SCAN+U's least direct gap, at Γ, is weak: its Kane energy 2|p|²/m is 0.01 eV, as a mean over polarisations (0.04 along a, 0.00 along b and 0.00 along c). The first transition at that point whose mean Kane energy is 1 eV or more lies 2.55 eV higher.", "The polarisations' onsets lie close together: their spread, from where one reaches 1 per μm to where all do, is 0.03 eV.", "Up to 10 eV, the mean ε₂, smoothed by 0.1 eV, has peaks of 0.61 at 2.9 eV, 2.3 at 5.2 eV and 3.8 at 6.6 eV.", "The mean index rises by 0.0874 from 656 to 486 nm, for an Abbe number of 11.9, which doesn't count, since the crystal absorbs at or near those wavelengths.", "Sunlight (AM1.5G) offers 4.5 mA/cm² above the band gap of 2.65 eV, of which a film 500 nm thick on a mirror, with no reflection at its front, absorbs 3.5 by direct transitions. With only the radiative loss of a perfect absorber with that gap, a film's efficiency would be 7.6%.", "The remaining notes are on the crystal's structure and ground state.", "The crystal's relaxation began in space group P4_2nm with 18 atoms in the primitive cell, and didn't keep that symmetry.", "The magnetic order is undecided, since the lowest states are too close to rank with confidence."]}, "run_times": {"this_property": ["HSE06 single point with band energies (18 atoms, 18 k-points, bands at 9 k-points, spin-polarised): 53 min on 16 vCPUs (Intel Xeon).", "HSE06 single point with band energies (18 atoms, 18 k-points, bands at 9 k-points, spin-polarised): 10 min on 32 vCPUs (Intel Xeon).", "PBEsol+U single point, 2 runs (18 atoms, 8 k-points, spin-polarised): 39 to 88 s each on 4 vCPUs (Intel Xeon).", "PBEsol+U search for the lowest filling of the orbitals (18 atoms, 8 k-points, spin-polarised, light settings): 10 min on 4 vCPUs (Intel Xeon).", "r²SCAN+U single point with independent-particle optics, 2 runs (18 atoms, 96 k-points, spin-polarised): 5.0 min (1 k-point for the optics, 58 empty bands) and 19 min (119 empty bands, k·p interpolation between the k-points) on 16 vCPUs (Intel Xeon).", "Together these used 27 vCPU-hours."]}}